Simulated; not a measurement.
{"formula": "GeS2", "space_group": "I-42d", "property": "point defect", "of": {"defect": "Ge vacancy"}, "method": {"name": "HSE06 supercell at one k-point, with the atoms held where r²SCAN left them after a search in PBEsol, and corrected for its size", "program": "VASP 6.6.1, with our DFT code for the band gap and the permittivities, and pydefect 0.10.1 for the correction", "known_error": "This sort of defect wasn't checked systematically, but donors' levels deeper than 0.1 eV were 0.3 eV from measured ones on average, and anion vacancies' 0.5 eV."}, "notes": ["Charges from +2 to −4 were calculated, in a supercell of 48 atoms whose images lie 11.4 Å apart. There, at one mean-value k-point, away from Γ, VASP relaxed 40 defect structures with PBEsol, and then, with r²SCAN, the best at each charge that the defect held. A relaxation stops, often at its first step in the second functional, once it is predicted to gain under 4 meV more in the first or 8 meV in the second, and that gain is counted. One that runs out of steps may have up to 50 meV left. The size correction (after Kumagai and Oba) uses a static permittivity of 7.5 to 9.0 by axis.", "At a charge of −2 or above, the vacancy's holes can bond the anions around it in many ways. So further starting structures brought those anions together, or moved one towards the empty site. The most promising new structures, if any, were also relaxed in r²SCAN, and count where it finds them clearly lower. A still lower one isn't ruled out.", "The remaining notes are on the crystal's structure and ground state.", "The measured crystal that matches it was made under high pressure, and may be only metastable at normal pressure.", "A real form can lie above another if it is made at high pressure or temperature. DFT can also misrank two forms, as r²SCAN puts rutile above anatase, and hcp Co above bcc.", "The gap in r²SCAN is typically 20 to 30% too narrow, by our tests."], "caution": "Some of these results are doubtful; see the notes after them.", "values": {"host_band_gap_eV": 3.7, "stable_charges": [2, 0, -2], "further_charges_may_be_stable": true, "transition_levels": [{"charges": "+2/0", "above_valence_band_eV": 0.86, "below_conduction_band_eV": 2.84}, {"charges": "0/-2", "above_valence_band_eV": 2.5, "below_conduction_band_eV": 1.2}]}, "structure": {"cell": {"a": 5.676, "c": 9.018}, "sites": [["Ge", "4a", 0, 0, 0], ["S", "8d", 0.2283, 0.25, 0.125]], "relaxed_in": "r²SCAN", "starting_structure": "a measured one from the Crystallography Open Database"}, "ground_state": {"method": "r²SCAN", "program": "our DFT code", "energy_above_hull_meV_per_atom": 7, "magnetic_order": "none"}, "notes_on_the_results": {"notes": ["VASP then ran HSE06 on eight of the defect's structures and on the perfect cell, with the atoms held. Those are the states that were stable in r²SCAN or might become so, and the hybrid hasn't tested any other charge. The valence-band top is the perfect cell's highest level, moved by r²SCAN's step from its k-point to the true top, and the gap of 3.7 eV is HSE06's by our DFT code.", "As the Fermi level rises through the gap, the defect's charge goes from +2 to 0, then −2. (+2/0) lies 0.86 eV above the valence-band top and 2.84 eV below the conduction-band bottom. It takes more than one electron at once (negative U), and there the charge +1 lies 0.43 eV higher. (0/−2) lies 2.50 eV above the valence-band top and 1.20 eV below the conduction-band bottom. It takes more than one electron at once (negative U), and there the charge −1 lies 0.26 eV higher.", "Counting from the valence-band top, the study from r²SCAN's energies, in the same gap, has (+2/0) at 0.85 eV; (0/−2) at 2.37 eV.", "At a charge of −2, one S atom nearby moves 1.9 Å, into the empty site, and then has 2 S at 2.04 to 2.06 Å. At a charge of 0, one S atom nearby moves 1.0 Å, and then has 1 S at 2.07 Å and 1 Ge at 2.28 Å, while 3 other S atoms move 0.9 to 1.0 Å, and 4 atoms have between them formed 2 S–S bonds of 2.06 Å. At a charge of +2, one S atom nearby moves 2.3 Å, into the empty site, and then has 3 S at 2.06 to 2.09 Å.", "At a charge of +2 it has in effect become S on Ge's site beside a vacancy of S. No barrier to that change was calculated, so a plain vacancy may persist, with other levels. Only the nearest neighbours are listed, so longer bonds may be left out.", "The study in r²SCAN has these doubts, which the hybrid hasn't tested. With the Fermi level at the conduction-band bottom, S on Ge's site and a distant vacancy of S together cost 0.5 eV less, so there this vacancy may turn into such a pair.", "HSE06 often makes so wide a gap too narrow, by a few tenths of an eV or, in the widest, by over 2 eV, so levels may lie further from one edge or both than is given, and one just inside the true gap may be missed.", "The remaining notes are on the crystal's structure and ground state.", "Its volume ends 6% larger than in the measured structure from which it began, which is beyond the usual error.", "The crystal lies 7 meV per atom above another structure of this formula, a measured one (COD 2106673) in space group P2_1/c, whose strongest bonds, judged by their lengths, form layers."]}, "run_times": {"this_property": ["Our DFT code, r²SCAN single point (6 atoms, 75 k-points): 5 s on 4 vCPUs (AMD EPYC).", "Our DFT code, HSE06 single point with band energies (6 atoms, 75 k-points, bands at 7 k-points): 40 s on 16 vCPUs (AMD EPYC).", "Our DFT code, r²SCAN single point with band energies (6 atoms, 5×5×5 k-mesh, bands at 4 k-points): 6 s on 4 vCPUs (AMD EPYC).", "Our DFT code, r²SCAN DFPT Γ-point phonons, permittivity and Born charges with their ground state (6 atoms, 75 k-points, further k-points of its own for the field's response): 14 s on 16 vCPUs (AMD EPYC).", "pydefect, finite-size charge corrections, 52 runs: 1 to 4 s each on 4 vCPUs, summing to 1.9 min.", "Its runs, timed or not, include those on the perfect crystal, and the semilocal search for the defect's structures."]}}